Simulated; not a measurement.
{"material": "Hf0.5Zr0.5O2 with Ge on 6.25% of the cation sites, as a (001) film at -3% biaxial strain", "series": ["Hf0.5Zr0.5O2 with 2 X on cation sites, in a cell of 32 formula units, as a (001) film at -3% strain: the element X changes", "Hf0.5Zr0.5O2 with 2 Ge on cation sites, in a cell of 32 formula units, as a (001) film: the strain changes", "Fluorite oxides with 2 Ge on cation sites, in a cell of 32 formula units, as a (001) film at -3% strain: the host changes"], "method": "Plane-wave PAW DFT in our DFT code, with static nuclei, in a neutral periodic cell of 32 formula units, Hf15Zr15Ge2O64. Structures were searched with the learned potential PET-MAD, which also proposed the steps, and relaxed on r²SCAN+rVV10's forces at the k-point (¼, ¼, ¼). Values in r²SCAN, PBEsol and LDA are each relaxed again in that functional, on its own lattice, and HSE06's are single points on the r²SCAN+rVV10 structures. Energies, gaps and charges are taken on four k-points that include Γ, after a search for lower electronic states, which also tries spin in the main method, and in the others if the gap is narrow. A gap is between the last filled and the first empty level there, a defect's included. The smooth cutoff is centred at 570 eV, or 510 eV in HSE06. The film is a bulk cell with no surfaces, whose plane is held at this strain from the same composition's stress-free polar phase (positive is tensile). It can stretch and shear out of that plane. The polar phase's long axis is a, its polar and spacer layers alternate along b, and its polar axis is c. Space groups are those of the pure oxides. Each phase was tested for a plateau by relaxing its atoms further, towards 0.001 eV/Å, and then its cell if they moved, and any fall of over 0.5 meV per formula unit was kept. The cations are in one fixed quasi-random arrangement. Coordinations are Hoppe's effective ones, with their weighted bond lengths. The search for the tetragonal phase leans against forms in which Hf and Zr lose their eighth bond, and of two searches for a sevenfold phase, one that keeps it whole is preferred to one that half collapses. Each rival phase is clamped to the same plane, in the lowest of the orientations that fit it best. The polar phase has the film's named orientation, and is listed again in its own lowest one, which is the fair match for its rivals. Lattices are in the first one's axes. The orientations that are tried follow the pure phase's shape and symmetry, so with dopants or vacancies an untried one can lie lower. The other methods keep the main one's orientations, which needn't be their lowest, as the functionals differ in how far they favour a denser one. A phase that wasn't found may last in an orientation that fits less well. Two cells' levels are lined up by the mean electrostatic potential at their O atoms. There is no vibrational, surface or interface energy.", "known_errors": ["The checks against measurements give mean differences, for r²SCAN+rVV10 unless another method is named. Our marks were set beforehand. A value's is in brackets, and changes between compositions or stresses have to be within 50% of their size, with 80% going the right way.", "The polar phase's lattice constants, against measured ones of HfO2 with Ce, Y or Zr and of ZrO2: 0.6% off on 16 values (mark 1%). This met our marks.", "The HSE06 gap, against a film of Hf0.5Zr0.5O2: 6% too high on 1 value (mark 10%). This met our marks.", "The tetragonal phase's energy over the monoclinic's at 0 K, against the heats of that change in hot HfO2 and ZrO2: 28% too high on 2 values (mark 30%); the change is 98% off. This missed our marks.", "Whether the dopants with which one lab found a high remanent polarisation (Y, La, Sr, Ba, Nd, Sm and Er) favour polar over monoclinic HfO2, at 6.25%, more than those with a low one (Al, Ga, In, Mg, Co and Ni): 42 of 42 pairs go the right way. This met our marks. The order within either group wasn't tested.", "Which way HfO2's phases move with more Y, Sr, Ba, Mg or Ce, against experiment: 5 of 6 go the right way. This met our marks. The wrong one is Mg's.", "Other dopants weren't checked, nor the effects of vacancies or strain.", "VASP's r²SCAN+rVV10 differs by 6% on 23 energies (of 36 meV per formula unit on average).", "In undoped crystals, on 33 energies (of 47 meV per formula unit on average), the differences from the RPA are 6% for r²SCAN+rVV10, 33% for r²SCAN, 13% for PBEsol, 35% for LDA and 50% for HSE06.", "A doped cell's stress-free phases are searched twice, the second time harder. So a lower form may remain.", "Another quasi-random arrangement of the dopants changed 84 energies between phases by 24% on average, and 28 meV per formula unit at most."], "doubts": ["Some of these results are doubtful; see the notes after them."], "energy_over_the_polar_phase_meV_per_formula_unit": {"monoclinic (P2₁/c)": {"r²SCAN+rVV10": -41.8, "r²SCAN": -55.5, "PBEsol": -58.2, "LDA": -48.6, "HSE06": -66.5, "methods_agree_on_the_sign": "yes"}, "antipolar orthorhombic (Pbca)": {"r²SCAN+rVV10": -50.4, "r²SCAN": -37.7, "PBEsol": -51.3, "LDA": -63.3, "HSE06": -44.0, "methods_agree_on_the_sign": "yes"}, "tetragonal (P4₂/nmc)": {"r²SCAN+rVV10": -31.3, "r²SCAN": -31.8, "PBEsol": -31.1, "LDA": -37.5, "HSE06": -42.8, "methods_agree_on_the_sign": "yes"}, "best-oriented polar": {"r²SCAN+rVV10": -51.5, "r²SCAN": -48.4, "PBEsol": -52.2, "LDA": -57.5, "HSE06": -59.3, "methods_agree_on_the_sign": "yes"}}, "lowest_of_these": {"r²SCAN+rVV10": "best-oriented polar or antipolar (within 2 meV)", "r²SCAN": "monoclinic", "PBEsol": "monoclinic", "LDA": "antipolar", "HSE06": "monoclinic"}, "changes": {"from": "Hf0.5Zr0.5O2 with Ge on 6.25% of the cation sites, as a (001) film at 0% biaxial strain", "the monoclinic (P2₁/c) phase's energy over that of the polar phase in the film's named orientation, in meV per formula unit": {"r²SCAN+rVV10": -26.4, "r²SCAN": -31.8, "PBEsol": -23.8, "LDA": -20.7, "HSE06": -32.1, "methods_agree_on_the_sign": "yes"}, "the antipolar orthorhombic (Pbca) phase's energy over that of the polar phase in the film's named orientation, in meV per formula unit": {"r²SCAN+rVV10": -66.3, "r²SCAN": -64.7, "PBEsol": -65.6, "LDA": -70.1, "HSE06": -73.7, "methods_agree_on_the_sign": "yes"}, "the tetragonal (P4₂/nmc) phase's energy over that of the polar phase in the film's named orientation, in meV per formula unit": {"r²SCAN+rVV10": -36.1, "r²SCAN": -36.3, "PBEsol": -38.3, "LDA": -40.8, "HSE06": -44.1, "methods_agree_on_the_sign": "yes", "note": "In the other case the tetragonal cell has lost many of its eighth bonds."}, "the best-oriented polar phase's energy over that of the polar phase in the film's named orientation, in meV per formula unit": {"r²SCAN+rVV10": -51.5, "r²SCAN": -48.4, "PBEsol": -52.2, "LDA": -57.5, "HSE06": -59.3, "methods_agree_on_the_sign": "yes"}, "the polar phase's gap, in eV": {"r²SCAN+rVV10": -0.17, "r²SCAN": -0.18, "PBEsol": -0.16, "LDA": -0.17, "HSE06": -0.18, "methods_agree_on_the_sign": "yes"}, "the polar phase's last filled and first empty levels, in eV": {"HSE06": [0.09, -0.08]}}, "phases": {"polar orthorhombic (Pca2₁)": {"search": "PET-MAD relaxed 25 starts, of which 25 kept this phase, and r²SCAN+rVV10 refined 2.", "r²SCAN+rVV10": {"a_b_c_A": [5.119, 4.867, 5.162], "angles_deg": [91.0, 90.0, 90.0], "volume_per_cation_site_A3": 32.15, "by_element": {"Ge": {"coordination": 4.8, "bond_A": 1.856, "bader_charge_e": 2.5}, "Hf": {"coordination": 6.8, "bond_A": 2.108, "bader_charge_e": 2.72}, "Zr": {"coordination": 6.7, "bond_A": 2.122, "bader_charge_e": 2.69}, "O": {"coordination": 3.2, "bond_A": 2.089, "bader_charge_e": -1.34}}, "mean_anion_shifts_from_fluorite_A": {"tetragonal_along_a": 0.337, "polar_along_c": 0.284, "antipolar_along_c": 0.343}, "mean_stress_in_the_plane_GPa": -13.3, "rms_shift_from_the_pure_phase_A": 0.14}, "r²SCAN": {"a_b_c_A": [5.143, 4.878, 5.174], "angles_deg": [91.1, 90.0, 90.0]}, "PBEsol": {"a_b_c_A": [5.109, 4.864, 5.158], "angles_deg": [91.0, 90.0, 90.0]}, "LDA": {"a_b_c_A": [5.058, 4.827, 5.119], "angles_deg": [91.0, 90.0, 90.0]}, "gap_eV": {"r²SCAN+rVV10": 4.23, "r²SCAN": 4.25, "PBEsol": 3.57, "LDA": 3.57, "HSE06": 5.37}}, "monoclinic (P2₁/c)": {"search": "PET-MAD relaxed 20 starts, of which 20 kept this phase, and r²SCAN+rVV10 refined 4.", "r²SCAN+rVV10": {"a_b_c_A": [5.119, 4.867, 5.395], "angles_deg": [97.2, 90.0, 90.0], "volume_per_cation_site_A3": 33.34, "by_element": {"Ge": {"coordination": 5.7, "bond_A": 1.912, "bader_charge_e": 2.54}, "Hf": {"coordination": 6.5, "bond_A": 2.102, "bader_charge_e": 2.71}, "Zr": {"coordination": 6.4, "bond_A": 2.109, "bader_charge_e": 2.67}, "O": {"coordination": 3.2, "bond_A": 2.09, "bader_charge_e": -1.34}}, "mean_stress_in_the_plane_GPa": -11.0}, "r²SCAN": {"a_b_c_A": [5.143, 4.878, 5.416], "angles_deg": [97.3, 90.0, 90.0]}, "PBEsol": {"a_b_c_A": [5.109, 4.864, 5.399], "angles_deg": [97.5, 90.0, 90.0]}, "LDA": {"a_b_c_A": [5.058, 4.827, 5.349], "angles_deg": [97.5, 90.0, 90.0]}, "gap_eV": {"r²SCAN+rVV10": 4.05, "r²SCAN": 4.08, "PBEsol": 3.44, "LDA": 3.42, "HSE06": 5.16}, "last_filled_and_first_empty_levels'_shifts_from_the_polar_phase_eV": {"HSE06": [0.06, -0.16]}}, "antipolar orthorhombic (Pbca)": {"search": "PET-MAD relaxed 17 starts, of which 17 kept this phase, and r²SCAN+rVV10 refined 2.", "r²SCAN+rVV10": {"a_b_c_A": [5.119, 4.867, 5.243], "angles_deg": [90.0, 89.4, 90.0], "volume_per_cation_site_A3": 32.66, "by_element": {"Ge": {"coordination": 5.7, "bond_A": 1.944, "bader_charge_e": 2.5}, "Hf": {"coordination": 6.8, "bond_A": 2.128, "bader_charge_e": 2.73}, "Zr": {"coordination": 6.7, "bond_A": 2.14, "bader_charge_e": 2.69}, "O": {"coordination": 3.3, "bond_A": 2.115, "bader_charge_e": -1.35}}, "mean_stress_in_the_plane_GPa": -2.3}, "r²SCAN": {"a_b_c_A": [5.143, 4.878, 5.251], "angles_deg": [90.0, 89.4, 90.0]}, "PBEsol": {"a_b_c_A": [5.109, 4.864, 5.24], "angles_deg": [90.0, 89.4, 90.0]}, "LDA": {"a_b_c_A": [5.058, 4.827, 5.203], "angles_deg": [90.0, 89.4, 90.0]}, "gap_eV": {"r²SCAN+rVV10": 3.94, "r²SCAN": 3.93, "PBEsol": 3.33, "LDA": 3.36, "HSE06": 5.08}, "last_filled_and_first_empty_levels'_shifts_from_the_polar_phase_eV": {"HSE06": [0.08, -0.21]}}, "tetragonal (P4₂/nmc)": {"search": "PET-MAD relaxed 25 starts, of which 25 kept this phase, and r²SCAN+rVV10 refined 2.", "r²SCAN+rVV10": {"a_b_c_A": [5.119, 4.867, 5.282], "angles_deg": [86.8, 89.4, 90.0], "volume_per_cation_site_A3": 32.85, "by_element": {"Ge": {"coordination": 4.0, "bond_A": 1.771, "bader_charge_e": 2.52}, "Hf": {"coordination": 6.2, "bond_A": 2.099, "bader_charge_e": 2.73}, "Zr": {"coordination": 6.5, "bond_A": 2.128, "bader_charge_e": 2.69}, "O": {"coordination": 3.0, "bond_A": 2.082, "bader_charge_e": -1.35}}, "mean_stress_in_the_plane_GPa": -8.2, "rms_shift_from_the_pure_phase_A": 0.26, "share_of_Hf_and_Zr_with_eight_bonds_of_those_that_vacancies_allow": 0.5}, "r²SCAN": {"a_b_c_A": [5.143, 4.878, 5.307], "angles_deg": [86.5, 89.1, 90.0]}, "PBEsol": {"a_b_c_A": [5.109, 4.864, 5.275], "angles_deg": [86.6, 89.4, 90.0]}, "LDA": {"a_b_c_A": [5.058, 4.827, 5.209], "angles_deg": [87.1, 89.6, 90.0]}, "gap_eV": {"r²SCAN+rVV10": 4.71, "r²SCAN": 4.72, "PBEsol": 4.15, "LDA": 4.14, "HSE06": 5.87}, "last_filled_and_first_empty_levels'_shifts_from_the_polar_phase_eV": {"HSE06": [-0.13, 0.37]}}, "best-oriented polar": {"search": "PET-MAD relaxed 18 starts, of which 18 kept this phase, and r²SCAN+rVV10 refined 1.", "r²SCAN+rVV10": {"a_b_c_A": [5.119, 4.867, 5.324], "volume_per_cation_site_A3": 33.16, "by_element": {"Ge": {"coordination": 5.7, "bond_A": 1.921, "bader_charge_e": 2.52}, "Hf": {"coordination": 6.5, "bond_A": 2.114, "bader_charge_e": 2.73}, "Zr": {"coordination": 6.5, "bond_A": 2.133, "bader_charge_e": 2.69}, "O": {"coordination": 3.2, "bond_A": 2.104, "bader_charge_e": -1.35}}, "mean_stress_in_the_plane_GPa": -3.2}, "r²SCAN": {"a_b_c_A": [5.143, 4.878, 5.351], "angles_deg": [90.0, 89.9, 90.0]}, "PBEsol": {"a_b_c_A": [5.109, 4.864, 5.313]}, "LDA": {"a_b_c_A": [5.058, 4.827, 5.261]}, "gap_eV": {"r²SCAN+rVV10": 4.41, "r²SCAN": 4.45, "PBEsol": 3.76, "LDA": 3.75, "HSE06": 5.55}, "last_filled_and_first_empty_levels'_shifts_from_the_polar_phase_eV": {"HSE06": [-0.09, 0.09]}}, "non-polar orthorhombic (Pbcn)": {"not_found": "It wasn't found without stress, so it wasn't tried as a film."}}, "r²SCAN+rVV10_structure_of_the_polar_phase": {"cell_A": [[10.239, 0.0, 0.0], [0.0, 9.734, 0.0], [0.003, -0.188, 10.322]], "fractional_positions": {"Ge": "0.0240 0.9849 0.0368; 0.2261 0.4834 0.2883", "Hf": "0.0178 0.0121 0.4934; 0.9829 0.2383 0.7496; 0.0110 0.5096 0.5034; 0.9832 0.7310 0.2507; 0.2705 0.2331 0.5028; 0.2650 0.7397 0.4948; 0.4860 0.2458 0.2520; 0.4831 0.2427 0.7493; 0.5166 0.5149 0.9938; 0.5181 0.5097 0.4972; 0.4806 0.7355 0.2439; 0.7328 0.0159 0.7464; 0.7711 0.2399 0.9929; 0.7679 0.2387 0.4964; 0.7655 0.7469 0.0012", "Zr": "0.9866 0.2417 0.2451; 0.0205 0.5210 0.9971; 0.9836 0.7488 0.7480; 0.2383 0.0141 0.2473; 0.2290 0.0156 0.7531; 0.2622 0.2470 0.9958; 0.2323 0.5135 0.7433; 0.2664 0.7385 0.0005; 0.5152 0.0150 0.9973; 0.5180 0.0073 0.4970; 0.4812 0.7429 0.7455; 0.7333 0.0102 0.2427; 0.7320 0.5087 0.2455; 0.7341 0.5118 0.7497; 0.7654 0.7418 0.4990", "O": "0.1255 0.1420 0.1164; 0.1245 0.1525 0.3717; 0.1282 0.1490 0.6195; 0.1285 0.1675 0.8648; 0.0759 0.4259 0.2001; 0.1885 0.4123 0.4473; 0.0603 0.4175 0.6849; 0.1903 0.4268 0.9373; 0.1181 0.6681 0.1154; 0.1246 0.6344 0.3670; 0.1268 0.6530 0.6180; 0.1214 0.6569 0.8677; 0.0578 0.9179 0.1985; 0.1881 0.9143 0.4323; 0.0604 0.9207 0.6826; 0.1749 0.9299 0.9536; 0.3807 0.1161 0.1254; 0.3738 0.0990 0.3741; 0.3794 0.1008 0.6247; 0.3704 0.1055 0.8741; 0.3100 0.3477 0.2029; 0.4374 0.3335 0.4377; 0.3130 0.3360 0.6840; 0.4352 0.3396 0.9323; 0.3843 0.6107 0.1120; 0.3620 0.5900 0.3600; 0.3778 0.6027 0.6148; 0.3721 0.6026 0.8663; 0.3146 0.8401 0.1842; 0.4369 0.8276 0.4327; 0.3087 0.8371 0.6816; 0.4269 0.8455 0.9258; 0.6344 0.1510 0.1220; 0.6214 0.1485 0.3713; 0.6292 0.1515 0.6215; 0.6175 0.1513 0.8721; 0.5631 0.4144 0.1781; 0.6856 0.4114 0.4298; 0.5619 0.4166 0.6822; 0.6882 0.4151 0.9307; 0.6317 0.6498 0.1221; 0.6165 0.6462 0.3711; 0.6298 0.6477 0.6217; 0.6189 0.6539 0.8738; 0.5620 0.9125 0.1806; 0.6892 0.9152 0.4305; 0.5627 0.9155 0.6792; 0.6843 0.9168 0.9311; 0.8887 0.0922 0.1073; 0.8741 0.1010 0.3655; 0.8784 0.1005 0.6157; 0.8638 0.1140 0.8613; 0.8192 0.3313 0.1810; 0.9373 0.3349 0.4327; 0.8143 0.3397 0.6767; 0.9378 0.3441 0.9335; 0.8769 0.5972 0.1244; 0.8697 0.5994 0.3747; 0.8793 0.6049 0.6249; 0.8708 0.6158 0.8757; 0.8148 0.8324 0.1873; 0.9416 0.8309 0.4381; 0.8112 0.8385 0.6858; 0.9366 0.8541 0.9476"}}, "notes_on_the_results": {"doubts": ["The cell that is listed as tetragonal is so only on average. It has distorted with the cell's own period, and only 50% of the Hf and Zr that could have eight bonds keep them. An undistorted tetragonal phase would lie higher."]}, "run_times": ["one phase's search with PET-MAD, and its r²SCAN+rVV10 relaxations in our DFT code, 5 runs (96 atoms): 207 to 347 s each on 4 vCPUs (AMD EPYC).", "one phase's search with PET-MAD, and its r²SCAN+rVV10 relaxations in our DFT code, 5 runs (96 atoms): 261 to 378 s each on 8 vCPUs (AMD EPYC).", "tighter r²SCAN+rVV10 relaxations of the phases in our DFT code, 6 runs (96 atoms): 57 to 131 s each on 8 vCPUs (AMD EPYC, Intel Xeon).", "one phase's r²SCAN+rVV10 relaxations in our DFT code as a clamped film, with starts and steps from PET-MAD, 5 runs (96 atoms): 227 to 454 s each on 8 vCPUs (AMD EPYC, Intel Xeon).", "r²SCAN+rVV10 single points in our DFT code, with a search for lower electronic states and Bader charges (96 atoms): 2,045 s on 8 vCPUs (Intel Xeon).", "the phases, bands and saddle relaxed again in r²SCAN, in our DFT code, with steps from PET-MAD (96 atoms): 1,707 s on 8 vCPUs (Intel Xeon).", "tighter r²SCAN relaxations of the phases in our DFT code (96 atoms): 248 s on 8 vCPUs (Intel Xeon).", "r²SCAN single points in our DFT code, with a search for lower electronic states (96 atoms): 2,516 s on 8 vCPUs (Intel Xeon).", "the phases, bands and saddle relaxed again in PBEsol, in our DFT code, with steps from PET-MAD (96 atoms): 4,153 s on 8 vCPUs (Intel Xeon).", "tighter PBEsol relaxations of the phases in our DFT code (96 atoms): 175 s on 8 vCPUs (AMD EPYC).", "PBEsol single points in our DFT code, with a search for lower electronic states (96 atoms): 188 s on 8 vCPUs (Intel Xeon).", "the phases, bands and saddle relaxed again in LDA, in our DFT code, with steps from PET-MAD (96 atoms): 1,652 s on 8 vCPUs (Intel Xeon).", "tighter LDA relaxations of the phases in our DFT code (96 atoms): 169 s on 8 vCPUs (Intel Xeon).", "LDA single points in our DFT code, with a search for lower electronic states (96 atoms): 183 s on 8 vCPUs (AMD EPYC).", "HSE06 single points in our DFT code, with a search for lower electronic states (96 atoms): 6,443 s on 16 vCPUs (Intel Xeon)."]}